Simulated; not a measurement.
{"formula": "Cu3MoTe4", "space_group": "P-43m", "property": "relaxed structure and formation energy", "method": {"name": "r²SCAN+rVV10", "program": "dft", "known_error": "On compounds with a large volume per atom in our tests, it missed measured formation enthalpies by 0.06 eV per atom and volumes by 1.7% on average. Its competing phases and elements may have used any of our builds. Put on one zero, their energies agreed within 0.13 meV per atom in nine of ten, but about one magnetic run in fifty ended in another state."}, "notes": ["A learned potential took the relaxation's first steps, and DFT finished it. No distortion of lower symmetry was looked for, except any that an order of spins or orbitals brings, so the crystal may be unstable against one.", "The values with spin–orbit coupling rest on a further run, with no atom moved and the spins started along c. All the others leave it out.", "The hull is built from a list of measured and predicted phases of these elements, in the same method. Most of those were relaxed by a learned potential and then loosely by DFT, which in a few left the potential's cell as it was.", "In our tests the cohesive energies of 22 transition metals missed by 0.4 eV per atom on average, and a compound carries its elements' errors in proportion.", "The states at the Fermi level are averaged over about 0.1 eV.", "The formation energy is relative to fcc Cu, bcc Mo and trigonal Te.", "Our list of phases has no other structure of this formula, so none was compared.", "r²SCAN+rVV10 can give a metal moments that are too large, or that the real one lacks, and can choose the wrong order."], "caution": "Some of these results are doubtful; see the notes after them.", "values": {"formation_energy_eV_per_atom": -0.107, "energy_above_hull_meV_per_atom": 53, "cohesive_energy_eV_per_atom": 3.66, "band_gap_eV": 0.0, "states_at_fermi_level_per_eV_per_atom": 0.36, "unenhanced_sommerfeld_coefficient_mJ_per_K2_per_mol_of_atoms": 0.85, "density_g_per_cm3": 6.54, "volume_Å3_per_atom": 25.3, "magnetic_order": "ferromagnetic", "kind_of_order_is_decided_in_this_method": true, "net_moment_μB_per_formula_unit": 1.0, "formation_energy_with_spin_orbit_eV_per_atom": -0.1, "band_gap_with_spin_orbit_eV": 0.0, "states_at_fermi_level_with_spin_orbit_per_eV_per_atom": 0.38, "dimensions_of_bonding": 3, "is_polar": false, "nearest_neighbours_Å": {"Cu–Te": 2.57, "Mo–Te": 2.62}, "neighbours": {"Cu": "4 Te at 2.57 Å and 2 Mo at 2.94 Å [CuTe₄ tetrahedron]", "Mo": "4 Te at 2.62 Å and 6 Cu at 2.94 Å [MoTe₄ tetrahedron]", "Te": "3 Cu at 2.57 Å and 1 Mo at 2.62 Å"}, "lowest_mixture_of_other_formulas": [{"formula": "MoTe2", "space_group": "P6_3/mmc", "share_of_atoms": 0.375, "formation_energy_eV_per_atom": -0.306, "structure_is_from": "the Materials Project"}, {"formula": "Cu7Te4", "space_group": "P-3m1", "share_of_atoms": 0.344, "formation_energy_eV_per_atom": -0.071, "structure_is_from": "OQMD"}, {"formula": "Cu5Te4", "space_group": "Pmm2", "share_of_atoms": 0.281, "formation_energy_eV_per_atom": -0.076, "structure_is_from": "our own calculations"}], "energy_above_that_mixture_meV_per_atom": 53}, "structure": {"cell": {"a": 5.871}, "sites": [["Cu", "3c", 0, 0.5, 0.5], ["Mo", "1b", 0.5, 0.5, 0.5], ["Te", "4e", 0.2424, 0.2424, 0.2424]], "relaxed_in": "r²SCAN+rVV10", "before_relaxation": {"source": "a calculated one, made by putting other elements into a structure from the Materials Project or the Crystallography Open Database and relaxing it with the learned potential PET-OMat", "space_group": "P-43m", "cell": {"a": 5.928}, "sites": [["Cu", "3c", 0, 0.5, 0.5], ["Mo", "1b", 0.5, 0.5, 0.5], ["Te", "4e", 0.2431, 0.2431, 0.2431]]}}, "notes_on_the_results": {"notes": ["Through its 4 Te, Cu shares edges with 2 Mo, and corners with 8 Cu (Cu–Te–Cu 108°). Through its 4 Te, Mo shares edges with 6 Cu.", "The relaxed crystal is itself among the listed phases, one built by analogy with a form of Cu₃VTe₄.", "The Mo ions lie on a symmetry axis and, by a rough count from the net moment, may have their d level partly filled. Uniform strains that split it led to no clearly lower state, but no run started from a Jahn–Teller distortion that alternates from ion to ion. So r²SCAN+rVV10 could have missed a gap that needs such a distortion, or an order of the orbitals or charges."]}, "run_times": {"relaxation_and_ground_state": ["r²SCAN+rVV10 single point, 10 runs: from 7 s (8 atoms, 256 k-points, light settings) to 24 s (16 atoms, 32 k-points, spin-polarised) on 4 vCPUs, summing to 2.4 min.", "r²SCAN+rVV10 single point, 7 runs (spin-polarised): from 11 s (16 atoms, 128 k-points, light settings) to 88 s (32 atoms, 256 k-points) on 16 vCPUs, summing to 4.0 min.", "r²SCAN+rVV10 relaxation, 6 runs (spin-polarised): from 16 s (8 atoms, 256 k-points, 5 steps) to 85 s (32 atoms, 50 k-points, 4 steps) on 16 vCPUs, summing to 3.8 min.", "r²SCAN+rVV10 single point with band energies, 3 runs (8 atoms, 1,024 k-points, spin-polarised): from 21 s (bands at 72 k-points) to 25 s (bands at 12 k-points) on 16 vCPUs (AMD EPYC), summing to 67 s.", "r²SCAN+rVV10 single point with density of states (8 atoms, 5×5×5 k-mesh, 10×10×10 k-mesh for the density of states, spin-polarised): 11 s on 16 vCPUs (Intel Xeon).", "r²SCAN+rVV10+SOC single point with density of states (8 atoms, 5×5×5 k-mesh, 10×10×10 k-mesh for the density of states): 49 s on 16 vCPUs (AMD EPYC).", "Together these used 2.8 vCPU-hours."]}}